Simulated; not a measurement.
{"formula": "C15H12Br2O", "space_group": "Cc", "property": "refractive index and optical absorption", "method": {"name": "r²SCAN+rVV10 by independent particles, moved to HSE06's gap, without excitons, local fields, phonons or spin–orbit coupling", "program": "dft", "known_error": "In our tests on three crystals of molecules or rare-gas atoms the refractive index was 6 to 9% too high, partly because their relaxed cells are denser than the measured ones."}, "notes": ["Local fields, which are strong in a molecule or a molecular ion, would lower the index most along its bonds, and can halve the birefringence, though they hardly changed a carbonate's.", "The onsets rest on HSE06's gap, which is too narrow in such crystals, and leave out excitons, which lower a real edge and so take back much of that error, or reverse it. In our two tests, that gap lay 0.3 and 0.4 eV above the measured edge of absorption.", "Coordinates of k are in the reciprocal axes of the conventional cell.", "The remaining notes are on the crystal's structure and ground state.", "In a crystal of molecules, the gap in r²SCAN+rVV10 was typically 35 to 45% narrower than by G₀W₀ in our tests."], "structure": {"cell": {"a": 20.35, "b": 7.214, "c": 10.198, "beta": 117.09}, "sites": [["C", "4a", 0, 0.0083, 0], ["C", "4a", 0.0378, 0.1543, 0.4706], ["C", "4a", 0.1014, 0.2735, 0.7318], ["C", "4a", 0.1022, 0.2376, 0.5979], ["C", "4a", 0.1624, 0.3536, 0.8469], ["C", "4a", 0.1646, 0.2829, 0.5814], ["C", "4a", 0.2246, 0.3994, 0.8296], ["C", "4a", 0.2257, 0.3632, 0.6968], ["C", "4a", 0.2641, 0.0905, 0.3525], ["C", "4a", 0.2688, 0.1262, 0.2226], ["C", "4a", 0.3185, 0.1559, 0.4862], ["C", "4a", 0.328, 0.2247, 0.2269], ["C", "4a", 0.3772, 0.2584, 0.4909], ["C", "4a", 0.3824, 0.2933, 0.3611], ["C", "4a", 0.4437, 0.3997, 0.3586], ["H", "4a", 0.05, 0.1247, 0.3793], ["H", "4a", 0.0528, 0.2411, 0.7456], ["H", "4a", 0.1613, 0.3807, 0.9504], ["H", "4a", 0.1651, 0.2557, 0.477], ["H", "4a", 0.2178, 0.0112, 0.348], ["H", "4a", 0.2259, 0.0763, 0.1186], ["H", "4a", 0.272, 0.4632, 0.9191], ["H", "4a", 0.2741, 0.3972, 0.6833], ["H", "4a", 0.3156, 0.1272, 0.5877], ["H", "4a", 0.3334, 0.2506, 0.1276], ["H", "4a", 0.4189, 0.3076, 0.5963], ["H", "4a", 0.4785, 0.4749, 0.0769], ["O", "4a", 0.4505, 0.4151, 0.2462], ["Br", "4a", 0.0731, 0.2092, 0.1006], ["Br", "4a", 0.4567, 0.1548, 0.8862]], "relaxed_in": "r²SCAN+rVV10", "starting_structure": "a measured one from the Crystallography Open Database"}, "values": {"refractive_index_at_long_wavelengths": 1.82, "electronic_permittivity": 3.3, "refractive_index_at_589_nm": 1.87, "refractive_index_at_589_nm_by_polarisation": {"along b": 1.75, "at 7° from c": 1.89, "nearly perpendicular to the bc plane": 1.96}, "birefringence_at_long_wavelengths": 0.176, "birefringence_at_589_nm": 0.205, "abbe_number": 19, "onset_of_direct_absorption_at_1_per_μm_eV": 3.91, "onset_above_band_gap_eV": 0.05, "onset_of_direct_absorption_at_10_per_μm_eV": 4.1, "direct_absorption_at_589_nm_per_μm": 0, "efficiency_of_an_ideal_solar_cell_0.5_μm_thick_by_direct_absorption_percent": 0.1}, "ground_state": {"method": "r²SCAN+rVV10", "program": "dft", "energy_above_hull_meV_per_atom": 183, "magnetic_order": "none"}, "notes_on_the_results": {"notes": ["Every transition is moved up by 0.79 eV, which makes the least direct gap 3.88 eV, as in HSE06. That is also its band gap, to within 0.02 eV.", "The transition across r²SCAN+rVV10's least direct gap, at the zone-boundary point k = (1, 0, 0), is weak: its Kane energy 2|p|²/m is 0.02 eV, as a mean over polarisations. The first transition at that point whose mean Kane energy is 1 eV or more lies 1.00 eV higher.", "The polarisations' onsets lie close together: their spread, from where one reaches 1 per μm to where all do, is 0.04 eV.", "Up to 11 eV, the mean ε₂, smoothed by 0.1 eV, has 5 peaks, of which the lowest in energy and the most prominent are 2.5 at 4.5 eV, 2.3 at 5.0 eV, 5.1 at 6.2 eV and 2.1 at 7.1 eV."]}, "run_times": {"this_property": ["HSE06 single point with band energies (60 atoms, 9 k-points, bands at 8 k-points): 74 s on 16 vCPUs (Intel Xeon).", "r²SCAN+rVV10 single point with independent-particle optics (60 atoms, 36 k-points, 247 bands, k·p interpolation between the k-points): 2.6 min on 16 vCPUs (Intel Xeon).", "r²SCAN+rVV10 single point with independent-particle optics (60 atoms, 36 k-points, 1 k-point for the optics, 87 empty bands): 83 s on 16 vCPUs (Intel Xeon).", "Together these used 83 vCPU-minutes."]}}